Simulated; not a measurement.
{"formula": "Ti2CoPt", "space_group": "P4/mmm", "property": "magnetocrystalline anisotropy and orbital moments", "method": {"name": "r²SCAN with spin–orbit coupling, in the projected form, by second variation, summed by tetrahedra", "program": "dft", "known_error": "On 20 ferromagnetic metals in our tests, given their measured structures and orders, it had the measured easy direction for 16 and the anisotropy constant within a factor of two for 10, but another order can reverse its sign. r²SCAN has no unique form for spins that can tilt. On 60 random magnets with small cells, in the DFT code but with smearing, older PAW data and coarser k-meshes, the spin–orbit part in its multicollinear form, which we trust less, differed from the projected form's by a median of 21%, and had the other sign for 6. In the projected form, second variation came within 10% of self-consistent runs for 56 of the 58 of those that had both."}, "notes": ["With so heavy an element, second variation can be a third off a self-consistent result.", "The anisotropy is for 0 K, and includes the dipolar energy. We haven't tested the orbital moments against measurements.", "The remaining notes are on the crystal's structure and ground state.", "r²SCAN puts the magnetic metals Cr, Fe and Co too low in energy beside many of their compounds, so one that has been made can seem unstable, most of all where that element is among its competing phases.", "r²SCAN can give a metal moments that are too large, or that the real one lacks, and can choose the wrong order."], "values": {"anisotropy_constant_MJ_per_m3": -0.51, "anisotropy_energy_meV_per_magnetic_atom": -0.18, "easy_plane_at_right_angles_to": "c", "direction_is_clear_of_the_k_point_error": true, "orbital_moments_μB": {"spins along c": {"Ti": -0.005, "Co": 0.051, "Pt": 0.007}, "spins along [110]": {"Ti": 0.005, "Co": 0.044, "Pt": 0.026}}}, "structure": {"cell": {"a": 2.884, "c": 6.923}, "sites": [["Ti", "2g", 0, 0, 0.2272], ["Co", "1c", 0.5, 0.5, 0], ["Pt", "1d", 0.5, 0.5, 0.5]], "relaxed_in": "r²SCAN", "starting_structure": "a calculated one from the Alexandria database"}, "ground_state": {"method": "r²SCAN", "program": "dft", "energy_above_hull_meV_per_atom": 81, "magnetic_order": "ferrimagnetic"}, "notes_on_the_results": {"notes": ["Spin–orbit coupling is added to the collinear state by second variation. In r²SCAN the spin moments within atomic spheres are Ti −0.41, Co 1.43, Pt −0.10 μB. The magnetic atoms are taken to be those of Co.", "The spins lie in the plane at right angles to c. Along c they cost 0.184 meV per magnetic atom more, so K = −0.51 MJ/m³, to within about 0.05 from the k-points and how they are summed.", "In meV per magnetic atom, the energy along [110] less that along c is made of −0.200 from spin–orbit coupling in second variation with smearing, +0.035 from removing the smearing and −0.019 from the dipolar fields between the atoms (without a sample's shape). Half the change in each element's spin–orbit energy is Ti +0.031, Co +0.038, Pt −0.264. That splits what two elements cause together equally between them, and would add up to the first part if second order were exact.", "Orbital moments are means over a site's atoms, projected on orthogonalised (Löwdin) atomic orbitals, in second variation, and positive where parallel to the atom's spin.", "The dipolar part is summed over the spin density of the run without spin–orbit coupling. It leaves out each atom's field on itself, taking an atom to be all the points that lie nearest to it. With touching spheres as the atoms, it would be −0.020 meV per magnetic atom, in place of −0.019.", "In its projected form, r²SCAN sees the spin density only along the direction that is being tested, so a tilt of the spins away from that direction has no exchange field.", "The finest k-mesh has 27,378 points. The directions' energies are summed on it by tetrahedra, which have no smearing but converge more slowly with the k-mesh. The density, the spin and orbital moments and the elements' shares have a Gaussian smearing of 0.1 eV. The PAW data and the cutoff, of 627 eV, are the defaults of the DFT code."]}, "run_times": {"this_property": ["r²SCAN single point (4 atoms, 1,014 k-points, spin-polarised): 11 s on 4 vCPUs (Intel Xeon).", "NumPy and SciPy, dipolar sum over the spin density: 1 s on 4 vCPUs (Intel Xeon).", "r²SCAN single point with force-theorem magnetic anisotropy, continued from the converged state, 2 runs (4 atoms, 1,014 k-points, spin-polarised): 78 s (8,112-point k-mesh for the non-self-consistent bands) and 2.7 min (27,378-point k-mesh for the non-self-consistent bands) on 4 vCPUs (Intel Xeon).", "Together these used 17 vCPU-minutes."]}}